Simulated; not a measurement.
{"formula": "K3AgMg2F9", "space_group": "C2/m", "property": "magnetic ground state among collinear orders", "method": {"name": "r²SCAN", "program": "dft", "known_error": "On insulators without a U in our tests, it told rightly whether a magnet has a net moment or is an antiferromagnet in 124 of 135, missed measured ordered moments by 0.4 μB on average, and gave an order to 9 of 22 that really have none. Its competing phases and elements may have used any of our builds. Put on one zero, their energies agreed within 0.13 meV per atom in nine of ten, but about one magnetic run in fifty ended in another state."}, "notes": ["The moments are spins alone, and a site's is that within a sphere whose radius is about 0.4 of its atom's shortest bond.", "A label such as F4 counts that element's sites, in the structure's order."], "caution": "Some of these results are doubtful; see the notes after them.", "values": {"magnetic_order": "antiferromagnetic", "kind_of_order_is_decided_in_this_method": true, "net_moment_μB_per_formula_unit": 0.0, "site_moments_μB": {"Ag": [0.59, -0.59], "F4": [0.03, -0.03], "F3": [0.11, -0.11]}, "list_of_orders_from_another_structure_or_filling": [{"order": "the ground state's order (spins opposed in all of the Ag–Ag pairs at 5.77 Å, none at 5.81 Å and none at 7.15 Å)", "energy_meV_per_magnetic_atom": -2.1}, {"order": "spins opposed in all of the Ag–Ag pairs at 5.77 Å, none at 5.81 Å and all at 7.15 Å", "energy_meV_per_magnetic_atom": -2.1}, {"order": "spins opposed in half of the Ag–Ag pairs at 5.77 Å, all at 5.81 Å and none at 7.15 Å", "energy_meV_per_magnetic_atom": -1.8}, {"order": "spins opposed in none of the Ag–Ag pairs at 5.77 Å, none at 5.81 Å and all at 7.15 Å", "energy_meV_per_magnetic_atom": -0.1}, {"order": "parallel spins", "energy_meV_per_magnetic_atom": 0}]}, "structure": {"cell": {"a": 9.961, "b": 5.812, "c": 7.15, "beta": 92.03}, "sites": [["K", "2a", 0, 0, 0], ["K", "4i", 0.3366, 0, 0.3361], ["Ag", "2c", 0, 0, 0.5], ["Mg", "4i", 0.3307, 0, 0.8477], ["F", "2b", 0, 0.5, 0], ["F", "4e", 0.25, 0.25, 0], ["F", "4i", 0.1593, 0, 0.6902], ["F", "8j", 0.1001, 0.2652, 0.3207]], "relaxed_in": "r²SCAN", "starting_structure": "a calculated one from the Alexandria database"}, "ground_state": {"method": "r²SCAN", "program": "dft", "energy_above_hull_meV_per_atom": 31}, "notes_on_the_results": {"notes": ["By their coarse meshes of k-points, the list's energies can be several meV off.", "The runs in the list of orders had another structure, spin state or filling of the orbitals than the ground state, so their energies don't measure the coupling of its spins.", "The crystal's relaxation began in space group P-3m1 with 15 atoms in the primitive cell, and didn't keep that symmetry.", "Spins are opposed in all of the Ag–Ag pairs at 5.77 Å and in none at 5.81 Å. The spins form alternating (100) layers, 5.0 Å apart.", "This is the lowest state found from 13 collinear starts. The list's distances and energies, per Ag, are from rougher runs with fewer k-points, on one structure close to the final one. With the two compared states relaxed and with the full k-points, this state lies 2.1 meV per Ag below parallel spins.", "The starting structure's symmetry leaves electrons in a partly filled degenerate level, so strains that split it were tried too, and led to this state.", "Parallel spins gain 153 meV per Ag on leaving the crystal's symmetry, under which the electrons share a degenerate level's orbitals equally. That comes from filling some of those orbitals rather than others, together with the distortion, and mostly from the filling if the atoms hardly move. The comparison of the orders allows for it.", "Without a U, the gap in r²SCAN of a compound with moments on an open d shell can be several times too narrow."]}}